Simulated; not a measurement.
{"formula": "Zn", "space_group": "P6_3/mmc", "property": "the optical frequencies, with the atoms that move in each", "method": {"name": "lattice dynamics at Γ, starting from the crystal as relaxed in HSEsol", "program": "our DFT code", "run_in": "HSEsol", "as_run": ["Our DFT code calculated the vibrations at Γ from displacements in HSEsol, for the relaxed crystal. No second code here has checked a metal's vibrations in a hybrid."], "in_general": "The harmonic frequencies at the zone centre of the primitive cell are calculated in the ground state's own method and magnetic order, for a metal or an insulator. They leave out the longitudinal shift, anharmonicity and the rest of the zone, so they can't show that a crystal is stable. Against 15 or more crystals' measurements, r²SCAN's and HSE06's highest frequency was typically 2 or 3% off, more if soft. Our DFT code gives the force constants, or VASP the forces on displaced atoms, from which our own scripts take them. The scripts impose the crystal's symmetry and the acoustic sum rule, and find the modes."}, "caution": "Some of these results are doubtful; see the notes after them.", "values": {"lowest_optical_vibration_at_Γ_in_cm⁻¹": 75, "highest_vibration_at_Γ_without_the_longitudinal_shift_in_cm⁻¹": 138}, "structure": {"cell": {"a": 2.605, "c": 4.969}, "sites": [["Zn", "2c", "1/3", "2/3", 0.25]], "relaxed_in": "HSEsol", "starting_structure": "a measured one from the Crystallography Open Database"}, "notes_on_the_results": {"notes": ["Our DFT code calculated the vibrations at Γ from displacements in HSEsol, for the relaxed crystal. No second code here has checked a metal's vibrations in a hybrid.", "Optical vibrations at Γ in cm⁻¹: 75 (×2), 138.", "The root mean square of all the frequencies at Γ, with the three acoustic ones as zero, is 71 cm⁻¹."]}, "run_times": {"this_calculation": ["Our DFT code, HSEsol finite-difference Γ-point phonons with their ground state (2 atoms, 8,125 k-points): 4.9 min on 32 vCPUs (AMD EPYC).", "Our DFT code, r²SCAN single point with band energies (2 atoms, 1,800 k-points, bands at 479 k-points): 3 s on 4 vCPUs (AMD EPYC).", "Together these used 2.6 vCPU-hours."]}}